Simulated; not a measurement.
{"film": "amorphous In–Ga–Zn oxide (In:Ga:Zn = 5:1:3)", "atoms_in_a_cell": {"In": 40, "Ga": 8, "Zn": 24, "O": 96}, "method": "Plane-wave PAW calculations in our DFT code, on periodic amorphous cells of about 72 metal atoms, which a learned potential quenched and r²SCAN relaxed. The other methods are single points there, and the nuclei are at rest. DD-PBE0 has 1/ε∞ of exact exchange, and HISS is a double range-separated hybrid. DD-RSH-CAM has Thomas and Fermi's range here, counting the d shells, which isn't fitted to ε(q) as the published method's is. In the gaps that share is 0.255 and that range 1.28 Å⁻¹, while for ε∞ DD-PBE0's share is 1.11 over r²SCAN's ε∞ of the cell. The structures are from the one k-point (¼, ¼, ¼), and the levels and masses from a 2×2×2 mesh that includes Γ. Permittivities are by perturbation theory, with the field on a shifted 2×2×2 mesh. The middle of the smooth cutoff is at 540 eV, or 510 in the hybrids and 570 in TASK, and the ageing's trials were at 330.", "film's_making": "The film is modelled by 6 cubic, periodic and stoichiometric cells of 168 atoms, with no surface and no hydrogen of their own. A learned potential cooled each from a melt, at 10 K/ps from 1,900 to 700 K, at no pressure. 2 more of this film's cells were dropped for beginning to crystallise. r²SCAN relaxed the cells to zero pressure, though a cube keeps a shear stress of about 1 GPa, and aged them: it put a vacancy (neutral, and +2) or a proton at each O, or a hydride beside each metal atom, relaxed, undid that and relaxed again, and kept any form that was over 0.04 eV lower with no O–O or metal–metal bond. A wider search can still find lower ones. A sputtered or ALD film isn't made so, and its structure may differ.", "definitions": "The gap is from the highest filled level to the lowest empty one. The former is a localised tail state, so it isn't a Tauc gap. An edge's zero is the electrostatic potential within 0.5 Å of the O nuclei, less the free atom's, as a mean. It depends on the PAW datasets, so only changes between films in one method mean anything. Those aren't band offsets, since the zero moves with O's neighbours, as a core level does. The mass is the mean of three at the conduction band's minimum, with no carriers. The ions' part is harmonic and at fixed strain, and one soft mode can raise it greatly, so a film's is its cells' median. A metal atom is bonded to each O within 2.65 Å for In, 2.4 for Ga and 2.5 for Zn. The number of atoms that a state is spread over is the inverse of the sum of their shares' squares. Bragg strength is the mean of the three largest |⟨exp(ik·r)⟩|², and crystal-like atoms are counted by Steinhardt's q₆, each for the more ordered of the cations and the anions. A cell that passed 0.35 or 25% was dropped.", "known_errors": "In one cell of InGaZnO₄, Γ alone gave gaps within 0.05 eV (1.1%) of this mesh's in r²SCAN, TASK, HSE06, PBE0, DD-RSH-CAM and G₀W₀, and finer meshes raised r²SCAN's ε∞ by 0.4%. G₀W₀'s gap there, at Γ, was 21% wider from HSE06 than from r²SCAN. Before any ageing, eight cells of InGaZnO₄ that were three times as large had mean gaps at Γ 11 ± 4% narrower in r²SCAN and 7 ± 2% in HSE06 than eight of this size (with standard errors). So the gap isn't converged in size, probably since a larger cell holds a deeper tail state. In r²SCAN those cells were 1.3 ± 0.8% denser, and their mean bonds 0.1 to 0.2% longer. For ten cells drawn at random across the films, r²SCAN in VASP (at 600 eV, with its own PAW datasets) gave gaps at Γ 1.2 to 2.7% narrower than our DFT code's, and pressures of 0.8 to 1.1 GPa, which our DFT code's stiffnesses turn into 0.8 to 1.2% more volume. With harder datasets, at 750 eV and Γ alone, one of them had −0.6 GPa.", "lab_check": "Against measured films, r²SCAN's densities of InGaZnO₄, In₂O₃ and Ga₂O₃ were 2.3% off and the peaks of six bond lengths 0.9% (root mean squares), within our bars of 5 and 2%. Ten measured gaps, of eight compositions from In:Ga:Zn 1:0:1 to Ga₂O₃, were compared with the nearest of ours. On average HSE06's were 21% too narrow, which misses our bar of 15%, r²SCAN's 56%, TASK's 25% and those of G₀W₀ on r²SCAN 6%, while HISS's were 8% too wide, DD-PBE0's 9% and DD-RSH-CAM's 34%. A measured gap is an extrapolated onset, which leaves out the tail states that set these. HSE06's changes with composition were off by 18% of the measured changes (0.14 eV), within our bar of 50%. With no bar set, for InGaZnO₄ and Ga₂O₃ the root of DD-PBE0's ε∞ was 3 to 5% under the refractive index at 620 to 980 nm, and that ε∞ with the ions' part was 1 and 10% over the static permittivity. The masses and edges weren't checked.", "cell": 4, "structure_in_r²SCAN": {"cube's_side_Å": 13.0195, "positions_Å": ["In 10.216 8.868 6.941", "In 11.194 12.293 12.144", "In 12.398 10.813 9.357", "In 2.048 4.236 1.018", "In 8.995 1.622 11.470", "In 4.720 4.108 2.682", "In 4.696 3.579 8.926", "In 7.373 4.439 10.599", "In 12.854 6.330 0.130", "In 7.514 2.205 4.103", "In 5.155 6.917 1.080", "In 4.593 2.378 5.517", "In 6.570 11.703 3.508", "In 12.583 1.207 9.821", "In 2.141 4.545 5.051", "In 11.812 9.091 1.408", "In 2.329 0.976 7.271", "In 5.400 6.883 9.158", "In 7.774 3.976 6.737", "In 5.319 9.069 6.220", "In 2.251 11.787 10.407", "In 12.318 7.194 9.186", "In 1.914 10.693 6.447", "In 2.619 2.011 10.737", "In 5.150 2.618 12.286", "In 12.377 10.179 4.579", "In 2.154 5.602 8.656", "In 2.817 8.850 9.208", "In 11.598 2.746 0.717", "In 10.355 4.064 8.703", "In 3.872 9.130 3.652", "In 1.266 1.109 0.269", "In 10.950 12.003 6.973", "In 10.059 7.653 3.670", "In 3.883 12.361 0.638", "In 7.891 3.705 0.748", "In 2.747 8.925 0.322", "In 12.555 4.768 3.502", "In 3.473 5.612 11.645", "In 8.952 7.294 0.570", "Ga 7.350 12.100 6.898", "Ga 9.610 4.487 3.416", "Ga 6.263 9.634 0.931", "Ga 8.687 11.813 9.698", "Ga 12.791 0.615 5.305", "Ga 0.028 3.349 7.306", "Ga 8.956 7.258 9.922", "Ga 1.586 2.004 3.258", "Zn 0.920 7.419 3.296", "Zn 4.978 5.976 5.909", "Zn 1.620 10.644 2.568", "Zn 0.462 9.607 11.669", "Zn 5.473 10.367 10.805", "Zn 12.101 12.680 2.353", "Zn 9.356 10.784 1.512", "Zn 3.254 12.752 3.797", "Zn 10.336 2.348 6.092", "Zn 7.249 5.823 3.675", "Zn 10.328 9.487 11.369", "Zn 10.216 5.049 11.632", "Zn 0.560 7.465 6.348", "Zn 9.616 12.231 4.394", "Zn 0.254 4.115 11.003", "Zn 7.637 1.649 8.396", "Zn 5.689 0.253 9.700", "Zn 9.078 0.628 1.487", "Zn 4.525 11.368 7.931", "Zn 7.057 9.373 8.690", "Zn 6.979 12.252 12.867", "Zn 10.758 5.747 6.269", "Zn 5.732 1.236 1.956", "Zn 7.952 6.909 6.739", "O 2.698 3.594 2.915", "O 2.394 0.631 2.014", "O 7.917 3.879 2.807", "O 8.969 11.867 7.810", "O 4.381 11.794 9.842", "O 0.407 1.612 6.737", "O 7.892 0.484 10.057", "O 0.540 8.451 0.194", "O 4.272 7.644 5.117", "O 12.101 8.894 10.409", "O 11.621 10.107 7.612", "O 4.490 5.463 7.832", "O 8.816 12.752 12.754", "O 0.324 5.546 9.754", "O 7.790 12.379 5.114", "O 12.707 10.813 2.559", "O 3.949 5.159 0.801", "O 11.019 3.784 2.464", "O 2.381 9.702 11.166", "O 0.083 11.869 5.797", "O 3.836 2.362 7.429", "O 1.458 5.306 12.300", "O 1.493 4.399 7.073", "O 9.381 3.605 10.493", "O 10.820 10.460 0.093", "O 0.874 9.149 5.505", "O 10.126 12.347 2.544", "O 7.325 10.685 10.111", "O 2.630 0.080 12.017", "O 12.299 3.113 9.025", "O 3.055 2.720 12.725", "O 8.891 8.467 8.520", "O 6.813 3.510 8.698", "O 3.956 7.507 12.511", "O 9.133 8.074 11.560", "O 9.644 8.937 2.046", "O 2.161 8.604 2.512", "O 10.823 5.688 4.347", "O 0.625 5.782 2.016", "O 6.297 10.632 7.269", "O 6.960 7.965 0.622", "O 2.686 10.925 4.184", "O 1.308 7.559 8.166", "O 5.123 8.917 9.610", "O 5.262 4.605 11.008", "O 11.838 4.451 12.446", "O 2.764 1.342 4.808", "O 4.734 1.835 10.307", "O 5.578 10.835 12.681", "O 2.805 3.987 9.932", "O 6.402 7.778 7.449", "O 8.856 6.255 2.663", "O 11.982 12.729 8.587", "O 5.882 3.148 1.156", "O 4.853 12.511 2.637", "O 9.146 7.885 5.513", "O 12.188 0.538 0.609", "O 6.937 5.589 5.569", "O 5.524 0.561 0.080", "O 4.174 4.429 5.010", "O 0.079 11.557 11.245", "O 10.951 1.064 11.132", "O 7.264 2.776 11.915", "O 7.386 10.919 1.688", "O 12.069 8.302 3.428", "O 9.212 2.516 7.687", "O 7.335 6.366 9.855", "O 5.651 10.061 4.383", "O 6.665 2.396 5.984", "O 8.542 5.356 12.659", "O 10.464 6.098 9.881", "O 1.462 10.636 8.728", "O 6.342 0.298 7.834", "O 9.529 2.306 0.532", "O 0.583 2.199 11.448", "O 11.680 7.233 7.134", "O 5.597 5.976 2.836", "O 10.280 11.206 10.433", "O 7.552 0.676 2.689", "O 0.595 3.276 4.443", "O 11.436 3.926 6.669", "O 3.589 9.615 7.334", "O 2.485 10.891 0.875", "O 5.404 2.289 3.597", "O 1.720 0.697 9.322", "O 10.436 10.646 5.257", "O 0.858 6.197 4.813", "O 3.253 12.274 6.785", "O 0.573 2.763 1.455", "O 0.102 0.787 3.552", "O 9.157 3.339 4.922", "O 9.153 5.429 7.406", "O 3.353 6.841 9.889", "O 4.716 8.978 1.716", "O 10.869 0.579 5.522", "O 11.089 7.219 0.586"], "greatest_shear_stress_from_being_held_cubic_GPa": 1.8}, "network_in_r²SCAN": {"percent_of_atoms_by_their_number_of_bonds": {"In": {"5": 45, "6": 55}, "Ga": {"4": 75, "5": 12, "6": 12}, "Zn": {"4": 88, "5": 12}, "O": {"3": 29, "4": 71}}, "bonds'_quartiles_Å": {"In–O": [2.109, 2.152, 2.232], "Ga–O": [1.848, 1.867, 1.938], "Zn–O": [1.949, 1.984, 2.045]}, "percent_of_linked_polyhedra_that_share": {"a corner": 75, "an edge": 24, "a face": 0}, "radius_of_a_cell's_widest_void_to_the_nuclei_Å": 2.6, "Bragg_strength": 0.23, "percent_of_crystal-like_atoms": 18, "mean_Bader_charges_e": {"In": 1.93, "Ga": 1.94, "Zn": 1.3, "O": -1.29}}, "edge_states_in_HSE06": {"highest_filled": {"atoms_that_it_is_spread_over": 13, "percent_on": {"In": 4, "Ga": 0, "Zn": 7, "O": 89}}, "lowest_empty": {"atoms_that_it_is_spread_over": 156, "percent_on": {"In": 31, "Ga": 4, "Zn": 14, "O": 51}}}, "values": {"gap, in eV": {"r²SCAN": 1.19, "TASK": 2.14, "HSE06": 2.26, "HISS": 3.17, "DD-PBE0": 3.0, "DD-RSH-CAM": 3.73, "G₀W₀ on r²SCAN": 2.55}, "valence edge against a reference at the O atoms, in eV": {"r²SCAN": -10.28, "TASK": -10.81, "HSE06": -11.08, "HISS": -12.1, "DD-PBE0": -11.53, "DD-RSH-CAM": -12.29}, "conduction edge against a reference at the O atoms, in eV": {"r²SCAN": -9.09, "TASK": -8.67, "HSE06": -8.82, "HISS": -8.93, "DD-PBE0": -8.53, "DD-RSH-CAM": -8.56}, "electron's effective mass, in m₀": {"r²SCAN": 0.213, "TASK": 0.265, "HSE06": 0.239}, "optical permittivity ε∞": {"r²SCAN": 4.27, "DD-PBE0": 3.83}, "ions' part of the static permittivity": {"r²SCAN": 8.9}, "density, in g/cm³": {"r²SCAN": 6.21}, "mean In–O bond, in Å": {"r²SCAN": 2.181}, "mean Ga–O bond, in Å": {"r²SCAN": 1.9}, "mean Zn–O bond, in Å": {"r²SCAN": 2.006}, "mean number of bonds of In": {"r²SCAN": 5.55}, "mean number of bonds of Ga": {"r²SCAN": 4.38}, "mean number of bonds of Zn": {"r²SCAN": 4.12}, "mean number of bonds of O": {"r²SCAN": 3.71}}, "ageing_in_r²SCAN": {"trials": 370, "of_which_lowered_the_cell": 2, "lower_forms_taken": 2, "each_cell's_fall_in_energy_eV": [0.14], "like_trials_afterwards_at_random_sites": 24, "falls_of_over_0.04_eV_in_those": []}, "note_on_the_runs": "A run of the ageing, or of its test, holds dozens to hundreds of relaxations, of which only the longest gives the steps and atoms below. A figure in a warning there is one run's.", "run_times": ["anneals by molecular dynamics, and relaxations with a learned potential, and not DFT, 7 runs (168 atoms): 139 to 1,126 s each on one shared H100.", "r²SCAN relaxation of the atoms and the volume, in our DFT code, 2 runs (168 atoms): 10 to 14 s each on one H200.", "r²SCAN relaxations that age the cell, in our DFT code, 2 runs (167 to 169 atoms): 268 to 1,221 s each on one H200.", "permittivities by perturbation theory, in r²SCAN and then DD-PBE0, in our DFT code (168 atoms): 175 s on one H200.", "single points in r²SCAN, TASK, HSE06, HISS, DD-PBE0, DD-RSH-CAM, with the search for lower states, in our DFT code (168 atoms): 192 s on one H200.", "G₀W₀ on r²SCAN, in our DFT code (168 atoms): 49 s on one H200.", "effective masses by perturbation theory, in r²SCAN, TASK and HSE06, in our DFT code (168 atoms): 27 s on one H200.", "r²SCAN relaxations that test the cell's ageing, in our DFT code (167 atoms): 78 s on one H200."]}